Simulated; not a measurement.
{"formula": "SrMoO3(HAsO4)·H2O", "space_group": "C2/c", "property": "refractive index and optical absorption", "method": {"name": "r²SCAN by independent particles, moved to HSE06's gap, without excitons, local fields, phonons or spin–orbit coupling", "program": "dft", "known_error": "In our tests on 54 crystals with direct gaps over 1.2 eV, it missed the refractive index measured below the gap by 3% on average, while Abbe numbers were about a quarter too high, and absorption near the edge was often only half the measured."}, "notes": ["The onsets share the error of HSE06's gap. In our tests on 35 oxides of early transition metals to which it gave over 4 eV, HSE06's gap was always wider than the measured one, mostly an edge of absorption, by 1.0 eV on average.", "The remaining notes are on the crystal's structure and ground state.", "In a wide-gap oxide of Ti, V, Nb, Ta, Mo or W, the gap in r²SCAN is typically 0 to 15% below the measured edge of absorption, by our tests."], "caution": "The crystal's structure or ground state is in some doubt; see the notes after the results.", "structure": {"cell": {"a": 15.667, "b": 9.981, "c": 9.781, "beta": 116.8}, "sites": [["Sr", "8f", 0.0947, 0.2163, 0.1214], ["Mo", "8f", 0.1473, 0.3956, 0.7683], ["H", "8f", 0.0672, 0.1386, 0.6683], ["H", "8f", 0.1187, 0.2668, 0.4558], ["H", "8f", 0.1306, 0.1139, 0.4606], ["As", "8f", 0.2049, 0.0671, 0.8529], ["O", "8f", 0.0594, 0.3093, 0.6111], ["O", "8f", 0.0859, 0.0468, 0.7088], ["O", "8f", 0.0936, 0.1871, 0.3939], ["O", "8f", 0.124, 0.3435, 0.9175], ["O", "8f", 0.113, 0.4376, 0.2421], ["O", "8f", 0.2006, 0.0551, 1.0213], ["O", "8f", 0.2357, 0.2113, 0.8006], ["O", "8f", 0.2562, 0.0721, 0.3267]], "relaxed_in": "r²SCAN", "starting_structure": "a calculated one from the Materials Project"}, "values": {"refractive_index_at_long_wavelengths": 1.83, "electronic_permittivity": 3.34, "refractive_index_at_589_nm": 1.87, "refractive_index_at_589_nm_by_polarisation": {"at 15° from a": 1.74, "at 11° from c": 1.91, "along b": 1.94}, "birefringence_at_long_wavelengths": 0.189, "birefringence_at_589_nm": 0.208, "abbe_number": 30, "onset_of_direct_absorption_at_1_per_μm_eV": 5.07, "onset_above_band_gap_eV": 0.3, "onset_of_direct_absorption_at_10_per_μm_eV": 5.25, "direct_absorption_at_589_nm_per_μm": 0, "efficiency_of_an_ideal_solar_cell_0.5_μm_thick_by_direct_absorption_percent": 0.0}, "ground_state": {"method": "r²SCAN", "program": "dft", "energy_above_hull_meV_per_atom": 44, "magnetic_order": "none"}, "notes_on_the_results": {"notes": ["Every transition is moved up by 1.07 eV, which makes the least direct gap 4.79 eV, as in HSE06. That is also its band gap, to within 0.02 eV.", "The transition across r²SCAN's least direct gap, at Γ, is forbidden or nearly so: its Kane energy 2|p|²/m is under 0.01 eV. The first transition at that point whose mean Kane energy is 1 eV or more lies 0.59 eV higher.", "Some polarisation reaches 1 per μm at 5.02 eV, and at 5.11 eV all of them do, a spread of 0.09 eV. The first polarisation lies at 50° from c and the last at 31° from c, 81° apart.", "Up to 12 eV, the mean ε₂, smoothed by 0.1 eV, has peaks of 5.7 at 5.9 eV and 3.6 at 9.4 eV.", "The remaining notes are on the crystal's structure and ground state.", "The crystal's relaxation moved far from the starting structure."]}, "run_times": {"this_property": ["HSE06 single point with band energies (56 atoms, 8 k-points, bands at 2 k-points): 53 s on 16 vCPUs (AMD EPYC).", "r²SCAN single point with independent-particle optics (56 atoms, 24 k-points, 12-point k-mesh for the optics, 373 bands, k·p interpolation between the k-points): 68 s on 16 vCPUs (AMD EPYC).", "r²SCAN single point with independent-particle optics (56 atoms, 24 k-points, 1 k-point for the optics, 131 empty bands): 31 s on 16 vCPUs (AMD EPYC).", "Together these used 41 vCPU-minutes."]}}